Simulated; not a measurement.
{"subject": "A step of wet etching: the B–O bond of B(OH)₂–OSi(OH)₃, attacked in water by HF, with 4 further water molecules", "context": "The cluster is a free molecule that stands for one site of borosilicate glass, with no lattice to hold it. The etchant is met in dilute HF. Clusters and etchants are crossed systematically, so this needn't be a workable etch, and one step's rate isn't a film's etch rate.", "cluster_smiles": "O[Si](O)(O)[O:2][B:1](O)O", "etchant_smiles": "[FH:3]", "numbered_atoms": "1 is the centre, 2 leaves it, and 3 or an atom like it attacks. Protons on N, O, S and halogens are free to move, so the names are of the starting forms.", "total_charge": 0, "method": {"search": "A learned potential (OrbMol-v2), with a correction for the solvent that we fitted to DFT, searched at random for the complexes, intermediates and saddles, with protons passing directly or by way of the other molecules. It kept only paths on which the named etchant breaks the named bond, though a water may bind the centre too, and which leave the cluster's other bonds whole. So an attack by another of the molecules, on another bond or on a capping group may be faster. Most of that search ran on a quicker network that we taught to copy the potential, which then refined the lowest. All structures are closed shells, so no path by way of radicals, or of the solid's own electrons and holes, was searched.", "structures_and_vibrations": "B3LYP-D4 in PySCF, in a C-PCM continuum of water with SMD's radii (but at least 2 Å for metals), then converged the lowest candidates, followed each saddle downhill to both its ends by relaxations in short steps, and gave the vibrations, by differences of its forces. Its basis is def2-SVP on H to F, and def2-TZVP on heavier atoms without the main groups' f functions, with diffuse functions on N, chalcogens and halogens. Every structure, vibration and energy here is from DFT or beyond. ", "energies": "Final energies are single points by PySCF, in the def2-TZVPD basis with density fitting, in SMD's continuum of water at 25 °C, with SMD18's radii for Br and I and at least 2 Å for each metal. Elements past Kr have def2's scalar-relativistic core potentials, and there is no other relativity, no spin–orbit coupling and no counterpoise correction. The second continuum is C-PCM, with 1.2 times the van der Waals radii (1.32 Å for H, and at least 2.4 Å for metals) and no surface tensions. The values in a vacuum are on the same structures. There most ions with two or more negative charges don't bind their last electrons, which only the basis holds in. CCSD(T) is a composite estimate of its basis limit in a vacuum, with ωB97M-V's solvation energy added: Hartree–Fock in quadruple zeta, MP2's correlation extrapolated from triple and quadruple zeta (both by PySCF), and Psi4's DLPNO-CCSD(T) less its local MP2 in triple zeta, with its normal cut-offs, but for a tight one on pairs and looser ones on triples. The bases are jun-cc-pV(n+d)Z for H, B to F and Al to Cl, cc-pwCVnZ for the d block, and aug-cc-pwCVnZ less its highest diffuse shell for the heavier p block, with core potentials from Cu on. The d block's outer cores and the heavier p block's d shells are correlated, and other cores are frozen. On 14 small reactions of ours, the local approximation was 0.014 eV (0.6% of their mean size) from canonical CCSD(T) on average, and at most 0.04 eV (3%), and bound every complex a little too weakly.", "charges_and_bond_orders": "Charges, Wiberg's bond orders (both in intrinsic atomic orbitals) and frontier levels are ωB97M-V's in SMD. Atoms are numbered by their lines in that point's own structure, and angles are in degrees.", "free_energies": "A free energy adds to each method's energy the zero-point and thermal terms of a rigid rotor and harmonic oscillator, with Grimme's free-rotor entropy for soft modes, at 1 mol/L. Each state is the lowest arrangement that was found for it, with no symmetry number or entropy of conformers, so values are for one bond. Changes of conformer and of hydrogen bonds, the moves of protons away from an intermediate's centre or within the reactants' and products' complexes, and a metal's uptake of water are all taken to be fast.", "barriers_and_rates": "The barrier is the largest rise in free energy along the path, from the separate reactants, their complex, or any intermediate that is reached before that rise's top. B3LYP-D4, with estimated thermal terms, judges which minima off the path are so reached. But where such a minimum seemed deep enough to raise the barrier, and its way in lay within about 30 kJ/mol of that top, ωB97M-V at 25 °C settles it for all methods. Every method's barrier is along the path that is lowest by ωB97M-V, which needn't be its own lowest. Rates are Eyring's, with no tunnelling or recrossing. The continuum is that of pure water at 25 °C at every temperature, which is a rough stand-in for a hot or concentrated bath, and its own entropy is counted in the energy. Bringing molecules together costs a gas's entropy here, so a barrier from the separate reactants probably grows too fast with temperature, by roughly 15 kJ/mol in 100 K, and these rates give no reliable activation energy."}, "known_errors": "These calculations missed their check against measurements, in every method. On 31 measured rates of molecules in water, ωB97M-V's barriers are 13 kJ/mol (17%) off on average, which is over a hundredfold in rate. It orders 49 of 53 clearly different pairs of molecules' rates rightly, but its differences are about as far off as the measured ones are large. Against 19 etch rates of Si, Ge and their compounds, each taken as one site's barrier, it's 27 kJ/mol (30%) off, and orders only 16 of 21 clear pairs rightly, so it doesn't predict selectivities. Its 22 activation energies are 30 kJ/mol (51%) too low on average. No molecule tested an oxidation, fluoride's attack on Si, or any bond of Si or Ge but Si–O, and nothing tested HfO₂, ZrO₂, a low-k film or any III–V compound but AlN. For four reactions of fluoroborates, ωB97M-V's barriers are 16 kJ/mol (17%) off on average. In our own tests, three new searches in place of the one, with an earlier and less thorough way of following them up, moved 102 barriers by 4 kJ/mol (6%) on average, 13 of them by over 10, and by at most 26. Converging and vibrating the structures again in a triple-zeta basis on every atom moved 21 smaller cases' barriers by 1.2 kJ/mol (1.4%) on average, and by at most 4. The forces leave out the grid's response. Adding it, on a finer grid, moved 34 structures' free energies by 0.3 kJ/mol on average (0.4% of a typical barrier), and by at most 3.", "separate_reactants": {"about": "The zero of every level is the cluster alone at 1 mol/L, and the etchant together with its waters at 1 mol/L, each in the continuum.", "cluster": {"centre": "B2", "centre's_charge": 0.99, "centre's_neighbours": [{"atoms": "B2–O4", "group": "O(Si), which leaves", "length_ang": 1.375, "bond_order": 0.94, "charge": -0.89, "hydrogen_bonds_accepted": 0}, {"atoms": "B2–O1", "group": "OH", "length_ang": 1.367, "bond_order": 1.01, "charge": -0.75, "hydrogen_bonds_accepted": 0, "angle_from_the_leaving_atom": 121}, {"atoms": "B2–O3", "group": "OH", "length_ang": 1.369, "bond_order": 1.0, "charge": -0.75, "hydrogen_bonds_accepted": 0, "angle_from_the_leaving_atom": 119}], "highest_filled_eV": -11.565, "lowest_empty_eV": 0.49}, "etchant_with_its_waters": {"molecules": "HF + 4 H₂O", "highest_filled_eV": -11.544, "imaginary_modes_counted_as_real_per_cm": ["13i"]}}, "mechanism": "associative: the centre takes a new group, and the bond breaks afterwards", "lowest_path_found": [{"point": "the reactants' complex", "molecules": "BSiH₅O₆ + F⁻ + H₃O⁺ + 3 H₂O", "free_energy_at_25_C_kJ_per_mol": {"ωB97M-V": 22.3, "PBE0-D3(BJ)": 13.5, "r²SCAN-D4": 7.9, "LC-ωPBE-D3(BJ)": 22.9}, "energy_without_thermal_terms_by_ωB97M-V_kJ_per_mol": -54.0, "centre": "B6", "centre's_charge": 0.96, "centre's_neighbours": [{"atoms": "B6–O5", "group": "O(Si), which leaves", "length_ang": 1.373, "bond_order": 0.96, "charge": -0.88, "hydrogen_bonds_accepted": 0}, {"atoms": "B6–O7", "group": "OH", "length_ang": 1.368, "bond_order": 1.01, "charge": -0.74, "hydrogen_bonds_accepted": 1, "angle_from_the_leaving_atom": 124}, {"atoms": "B6–O8", "group": "OH", "length_ang": 1.372, "bond_order": 1.01, "charge": -0.74, "hydrogen_bonds_accepted": 0, "angle_from_the_leaving_atom": 120}]}, {"point": "saddle 1", "what": "Between the two ends of its descents, B6–F9 forms.", "unstable_mode_per_cm": "273i", "that_mode_mostly_changes": ["B6–F9"], "free_energy_at_25_C_kJ_per_mol": {"ωB97M-V": 49.6, "PBE0-D3(BJ)": 48.2, "r²SCAN-D4": 38.7, "LC-ωPBE-D3(BJ)": 53.4}, "energy_without_thermal_terms_by_ωB97M-V_kJ_per_mol": -27.5, "centre": "B6", "centre's_charge": 0.93, "centre's_neighbours": [{"atoms": "B6–O5", "group": "O(Si), which leaves", "length_ang": 1.401, "bond_order": 0.88, "charge": -0.89, "hydrogen_bonds_accepted": 0}, {"atoms": "B6–O7", "group": "OH", "length_ang": 1.402, "bond_order": 0.9, "charge": -0.73, "hydrogen_bonds_accepted": 1, "angle_from_the_leaving_atom": 115}, {"atoms": "B6–O8", "group": "OH", "length_ang": 1.392, "bond_order": 0.95, "charge": -0.77, "hydrogen_bonds_accepted": 0, "angle_from_the_leaving_atom": 121}, {"atoms": "B6–F9", "group": "F", "length_ang": 1.945, "bond_order": 0.27, "charge": -0.59, "hydrogen_bonds_accepted": 2, "angle_from_the_leaving_atom": 99}]}, {"point": "intermediate 1", "what": "an adduct", "molecules": "BSiH₅O₆F⁻ + H₃O⁺ + 3 H₂O", "free_energy_at_25_C_kJ_per_mol": {"ωB97M-V": 19.7, "PBE0-D3(BJ)": 16.5, "r²SCAN-D4": 10.0, "LC-ωPBE-D3(BJ)": 20.4}, "energy_without_thermal_terms_by_ωB97M-V_kJ_per_mol": -58.7, "centre": "B6", "centre's_charge": 0.95, "centre's_neighbours": [{"atoms": "B6–O5", "group": "O(Si), which leaves", "length_ang": 1.464, "bond_order": 0.77, "charge": -0.92, "hydrogen_bonds_accepted": 0}, {"atoms": "B6–O7", "group": "OH", "length_ang": 1.476, "bond_order": 0.74, "charge": -0.74, "hydrogen_bonds_accepted": 1, "angle_from_the_leaving_atom": 113}, {"atoms": "B6–O8", "group": "OH", "length_ang": 1.464, "bond_order": 0.78, "charge": -0.77, "hydrogen_bonds_accepted": 1, "angle_from_the_leaving_atom": 113}, {"atoms": "B6–F9", "group": "F", "length_ang": 1.441, "bond_order": 0.69, "charge": -0.54, "hydrogen_bonds_accepted": 0, "angle_from_the_leaving_atom": 106}]}, {"point": "saddle 2", "what": "Between the two ends of its descents, H26 moves from O13 to O5.", "unstable_mode_per_cm": "522i", "that_mode_mostly_changes": ["O5–H26", "O13–H26"], "free_energy_at_25_C_kJ_per_mol": {"ωB97M-V": 33.2, "PBE0-D3(BJ)": 30.6, "r²SCAN-D4": 22.4, "LC-ωPBE-D3(BJ)": 33.5}, "energy_without_thermal_terms_by_ωB97M-V_kJ_per_mol": -34.3, "centre": "B6", "centre's_charge": 0.95, "centre's_neighbours": [{"atoms": "B6–O5", "group": "O(Si), which leaves", "length_ang": 1.549, "bond_order": 0.61, "charge": -0.84, "hydrogen_bonds_accepted": 1}, {"atoms": "B6–O7", "group": "OH", "length_ang": 1.432, "bond_order": 0.86, "charge": -0.81, "hydrogen_bonds_accepted": 0, "angle_from_the_leaving_atom": 109}, {"atoms": "B6–O8", "group": "OH", "length_ang": 1.45, "bond_order": 0.8, "charge": -0.77, "hydrogen_bonds_accepted": 1, "angle_from_the_leaving_atom": 110}, {"atoms": "B6–F9", "group": "F", "length_ang": 1.426, "bond_order": 0.7, "charge": -0.51, "hydrogen_bonds_accepted": 0, "angle_from_the_leaving_atom": 105}], "other_changing_bonds": [{"atoms": "O5–H26", "length_ang": 1.233, "bond_order": 0.38}, {"atoms": "O13–H26", "length_ang": 1.184, "bond_order": 0.44}]}, {"point": "intermediate 2", "what": "an adduct", "molecules": "BSiH₆O₆F + 4 H₂O", "free_energy_at_25_C_kJ_per_mol": {"ωB97M-V": 31.4, "PBE0-D3(BJ)": 31.6, "r²SCAN-D4": 25.0, "LC-ωPBE-D3(BJ)": 34.4}, "energy_without_thermal_terms_by_ωB97M-V_kJ_per_mol": -40.3, "centre": "B6", "centre's_charge": 0.97, "centre's_neighbours": [{"atoms": "B6–O5", "group": "OH(Si), which leaves", "length_ang": 1.606, "bond_order": 0.53, "charge": -0.78, "hydrogen_bonds_accepted": 0}, {"atoms": "B6–O7", "group": "OH", "length_ang": 1.42, "bond_order": 0.89, "charge": -0.8, "hydrogen_bonds_accepted": 0, "angle_from_the_leaving_atom": 108}, {"atoms": "B6–O8", "group": "OH", "length_ang": 1.435, "bond_order": 0.83, "charge": -0.76, "hydrogen_bonds_accepted": 1, "angle_from_the_leaving_atom": 109}, {"atoms": "B6–F9", "group": "F", "length_ang": 1.413, "bond_order": 0.72, "charge": -0.5, "hydrogen_bonds_accepted": 0, "angle_from_the_leaving_atom": 103}]}, {"point": "saddle 3", "what": "Between the two ends of its descents, B6–O5 breaks.", "unstable_mode_per_cm": "186i", "that_mode_mostly_changes": ["O5–B6"], "free_energy_at_25_C_kJ_per_mol": {"ωB97M-V": 36.8, "PBE0-D3(BJ)": 40.9, "r²SCAN-D4": 33.3, "LC-ωPBE-D3(BJ)": 46.8}, "energy_without_thermal_terms_by_ωB97M-V_kJ_per_mol": -38.3, "centre": "B6", "centre's_charge": 0.99, "centre's_neighbours": [{"atoms": "B6–O5", "group": "OH(Si), which leaves", "length_ang": 1.916, "bond_order": 0.31, "charge": -0.83, "hydrogen_bonds_accepted": 0}, {"atoms": "B6–O7", "group": "OH", "length_ang": 1.395, "bond_order": 0.91, "charge": -0.76, "hydrogen_bonds_accepted": 1, "angle_from_the_leaving_atom": 103}, {"atoms": "B6–O8", "group": "OH", "length_ang": 1.389, "bond_order": 0.94, "charge": -0.77, "hydrogen_bonds_accepted": 0, "angle_from_the_leaving_atom": 103}, {"atoms": "B6–F9", "group": "F", "length_ang": 1.379, "bond_order": 0.78, "charge": -0.48, "hydrogen_bonds_accepted": 0, "angle_from_the_leaving_atom": 97}]}, {"point": "the products' complex", "molecules": "SiH₄O₄ + BH₂O₂F + 4 H₂O", "free_energy_at_25_C_kJ_per_mol": {"ωB97M-V": 16.6, "PBE0-D3(BJ)": 14.6, "r²SCAN-D4": 11.6, "LC-ωPBE-D3(BJ)": 24.9}, "energy_without_thermal_terms_by_ωB97M-V_kJ_per_mol": -55.8, "centre": "B6", "centre's_charge": 1.05, "centre's_neighbours": [{"atoms": "B6–O5", "group": "OH(Si), which leaves", "length_ang": 4.379, "bond_order": 0, "charge": -0.95, "hydrogen_bonds_accepted": 0}, {"atoms": "B6–O7", "group": "OH", "length_ang": 1.36, "bond_order": 1.01, "charge": -0.75, "hydrogen_bonds_accepted": 1}, {"atoms": "B6–O8", "group": "OH", "length_ang": 1.349, "bond_order": 1.06, "charge": -0.76, "hydrogen_bonds_accepted": 0}, {"atoms": "B6–F9", "group": "F", "length_ang": 1.36, "bond_order": 0.82, "charge": -0.46, "hydrogen_bonds_accepted": 0}]}], "barrier": {"at_25_C_kJ_per_mol": {"ωB97M-V": 49.6, "PBE0-D3(BJ)": 48.2, "r²SCAN-D4": 38.7, "LC-ωPBE-D3(BJ)": 53.4, "ωB97M-V in C-PCM": 56.7}, "range_over_the_methods_kJ_per_mol": 18.0, "that_range_as_percent_of_ωB97M-V's_barrier": 36, "by_ωB97M-V_it_runs": "from the separate reactants to saddle 1", "its_parts_by_ωB97M-V_kJ_per_mol": {"energy_in_a_vacuum": -35.3, "the_continuum": 7.8, "zero_point_energy": 14.4, "thermal_enthalpy": -5.6, "minus_T_times_entropy": 68.3}, "the_same_rise_by_the_structures'_B3LYP-D4_kJ_per_mol": 40.9}, "rates": [{"celsius": 25, "barrier_by_ωB97M-V_kJ_per_mol": 49.6, "log10_of_the_rate_per_second_with_1_mol_per_L_of_etchant": {"ωB97M-V": 4.1, "PBE0-D3(BJ)": 4.4, "r²SCAN-D4": 6.0, "LC-ωPBE-D3(BJ)": 3.4, "ωB97M-V in C-PCM": 2.9}, "log10_of_the_dilute_rate_constant_from_the_separate_reactants_by_ωB97M-V_L_per_mol_s": 4.1}, {"celsius": 80, "barrier_by_ωB97M-V_kJ_per_mol": 62.0, "log10_of_the_rate_per_second_with_1_mol_per_L_of_etchant": {"ωB97M-V": 3.7, "PBE0-D3(BJ)": 3.9, "r²SCAN-D4": 5.3, "LC-ωPBE-D3(BJ)": 3.1, "ωB97M-V in C-PCM": 2.6}}], "another_path": {"mechanism": "associative: the centre takes a new group, and the bond breaks afterwards", "points": ["the reactants' complex", "saddle 1", "intermediate 1", {"point": "saddle 4", "what": "Between the two ends of its descents, B6–O5 breaks and H26 moves from O13 to O5.", "unstable_mode_per_cm": "210i", "that_mode_mostly_changes": ["O5–B6"], "free_energy_at_25_C_kJ_per_mol": {"ωB97M-V": 35.6, "PBE0-D3(BJ)": 40.5, "r²SCAN-D4": 33.0, "LC-ωPBE-D3(BJ)": 44.8}, "energy_without_thermal_terms_by_ωB97M-V_kJ_per_mol": -31.3, "centre": "B6", "centre's_charge": 0.99, "centre's_neighbours": [{"atoms": "B6–O5", "group": "OH(Si), which leaves", "length_ang": 1.973, "bond_order": 0.28, "charge": -0.85, "hydrogen_bonds_accepted": 0}, {"atoms": "B6–O7", "group": "OH", "length_ang": 1.383, "bond_order": 0.96, "charge": -0.77, "hydrogen_bonds_accepted": 0, "angle_from_the_leaving_atom": 101}, {"atoms": "B6–O8", "group": "OH", "length_ang": 1.384, "bond_order": 0.94, "charge": -0.75, "hydrogen_bonds_accepted": 1, "angle_from_the_leaving_atom": 102}, {"atoms": "B6–F9", "group": "F", "length_ang": 1.382, "bond_order": 0.77, "charge": -0.47, "hydrogen_bonds_accepted": 0, "angle_from_the_leaving_atom": 96}], "other_changing_bonds": [{"atoms": "O5–H26", "length_ang": 1.022, "bond_order": 0.65}, {"atoms": "O13–H26", "length_ang": 1.556, "bond_order": 0.18}]}, "the products' complex"], "barrier_at_25_C_kJ_per_mol": {"ωB97M-V": 49.6, "PBE0-D3(BJ)": 48.2, "r²SCAN-D4": 38.7, "LC-ωPBE-D3(BJ)": 53.4, "ωB97M-V in C-PCM": 56.7}}, "other_minima": [{"point": "intermediate 3", "what": "an adduct", "molecules": "BSiH₆O₆F + 4 H₂O", "free_energy_at_25_C_kJ_per_mol": {"ωB97M-V": 10.9, "PBE0-D3(BJ)": 10.3, "r²SCAN-D4": 4.8, "LC-ωPBE-D3(BJ)": 13.5}, "energy_without_thermal_terms_by_ωB97M-V_kJ_per_mol": -67.9, "centre": "B6", "centre's_charge": 0.97, "centre's_neighbours": [{"atoms": "B6–O5", "group": "O(Si), which leaves", "length_ang": 1.44, "bond_order": 0.81, "charge": -0.91, "hydrogen_bonds_accepted": 0}, {"atoms": "B6–O7", "group": "OH₂", "length_ang": 1.533, "bond_order": 0.62, "charge": -0.63, "hydrogen_bonds_accepted": 0, "angle_from_the_leaving_atom": 111}, {"atoms": "B6–O8", "group": "OH", "length_ang": 1.448, "bond_order": 0.81, "charge": -0.77, "hydrogen_bonds_accepted": 1, "angle_from_the_leaving_atom": 115}, {"atoms": "B6–F9", "group": "F", "length_ang": 1.422, "bond_order": 0.72, "charge": -0.52, "hydrogen_bonds_accepted": 0, "angle_from_the_leaving_atom": 108}]}], "net_reaction": {"about": "That bond's reaction with the neutral reagent, between separate molecules in the continuum with no explicit water, each at 1 mol/L but for water, which is pure. Against eight measured equilibria, ωB97M-V's net reactions are 28 kJ/mol (109%) too favourable for the four in which HF replaces a borate's OH, and 6 (47%) off on average for the rest. Against the NBS tables (Wagman et al., J. Phys. Chem. Ref. Data 11, Suppl. 2, 1982), ωB97M-V in SMD hydrates a lone HF 14 kJ/mol (43%) too weakly, and a water 4 kJ/mol (16%) too strongly, which by itself makes the side with HF too high.", "smiles": "F + OB(O)O[Si](O)(O)O >> OB(O)F + O[Si](O)(O)O", "free_energy_at_25_C_kJ_per_mol": {"ωB97M-V": -24.8, "PBE0-D3(BJ)": -24.6, "r²SCAN-D4": -27.4, "LC-ωPBE-D3(BJ)": -23.5, "CCSD(T)": -23.3}, "energy_without_thermal_terms_by_ωB97M-V_kJ_per_mol": -15.8}, "other_saddles_or_held_points": {"about": "These are the structures' own B3LYP-D4 energies, with no thermal terms, above the reactants' complex. None is on the paths above.", "list": [{"between": ["intermediate 3", "intermediate 1"], "is_a_saddle": true, "energy_kJ_per_mol": 5.4, "changing_bonds_ang": ["O–H 1.26", "O–H 1.17"]}, {"between": ["the reactants' complex", "intermediate 3"], "is_a_saddle": true, "energy_kJ_per_mol": 62.4, "changing_bonds_ang": ["B–F 1.90", "F–H 1.18", "O–H 1.17", "O–H 1.02"]}]}, "starts_in_the_search": 10199, "series": ["B–OSi(OH)₃, with OH or F on the centre, in which what changes is the number of F groups on the centre", "B(OH)₂ bound to a bridge, in which what changes is the group that leaves", "B(OH)₂–OSi(OH)₃ with each etchant"], "structures_ang": {"the separate cluster": ["O 2.422 1.452 0.560", "B 1.533 0.458 0.258", "O 1.956 -0.838 0.142", "O 0.203 0.745 0.060", "Si -1.135 -0.137 -0.262", "O -1.400 -1.011 1.094", "O -0.992 -1.056 -1.603", "O -2.360 0.864 -0.652", "H 2.009 2.328 0.617", "H 2.907 -0.954 0.293", "H -2.158 -1.614 1.121", "H -0.351 -1.783 -1.606", "H -2.633 1.546 -0.021"], "the reactants' complex": ["O 0.384 1.063 -1.548", "Si 1.041 1.793 -0.244", "O 1.440 3.309 -0.705", "O 2.391 1.044 0.264", "O -0.091 1.862 0.935", "B -0.900 1.113 1.753", "O -0.588 -0.142 2.202", "O -2.108 1.618 2.165", "F 1.732 -1.118 1.515", "O -2.108 0.220 -1.420", "O 0.781 -2.527 -0.205", "O 1.328 -1.344 -2.419", "O -1.718 -1.899 0.330", "H -0.583 0.793 -1.509", "H 2.008 3.839 -0.126", "H 2.251 0.187 0.755", "H 0.321 -0.475 1.974", "H -2.292 2.494 1.795", "H 1.239 -1.940 0.551", "H -2.705 0.852 -0.991", "H -2.075 -0.555 -0.813", "H -0.209 -2.397 -0.070", "H 1.022 -2.096 -1.106", "H 1.077 -0.415 -2.189", "H 2.279 -1.320 -2.608", "H -1.529 -1.396 1.153", "H -2.386 -2.564 0.559"], "saddle 1": ["O 0.321 3.386 -0.914", "Si 0.539 1.819 -0.492", "O 2.093 1.601 -0.018", "O 0.245 0.951 -1.843", "O -0.467 1.383 0.704", "B -0.398 0.732 1.943", "O -1.342 -0.290 2.116", "O -0.023 1.423 3.092", "F 1.228 -0.296 1.650", "O -2.041 -0.340 -2.107", "O 0.948 -2.164 0.119", "O -1.650 -1.991 0.056", "O 1.752 -1.304 -2.167", "H 0.475 4.068 -0.243", "H 2.148 0.872 0.640", "H -0.655 0.520 -1.958", "H -1.364 -0.638 3.020", "H 0.552 2.179 2.908", "H 1.098 -1.372 0.797", "H -2.826 0.209 -1.957", "H -2.009 -0.962 -1.341", "H -0.058 -2.229 0.024", "H 1.314 -1.861 -0.790", "H -1.668 -1.409 0.861", "H -2.211 -2.757 0.252", "H 2.701 -1.107 -2.195", "H 1.298 -0.425 -2.156"], "intermediate 1": ["O -1.577 1.234 0.284", "Si -0.494 0.916 1.484", "O -1.192 1.498 2.854", "O 0.857 1.800 1.217", "O -0.217 -0.662 1.618", "B 0.295 -1.769 0.808", "O -0.131 -1.691 -0.603", "O 1.757 -1.836 0.796", "F -0.242 -2.976 1.385", "O 2.740 0.406 -0.222", "O -2.856 -0.996 -0.615", "O 1.005 -0.068 -2.101", "O -0.627 1.927 -2.170", "H -2.143 0.478 -0.010", "H -0.680 1.459 3.675", "H 1.589 1.394 0.696", "H 0.493 -0.780 -1.479", "H 2.094 -1.958 1.696", "H 2.531 -0.479 0.199", "H 3.704 0.496 -0.259", "H -1.100 -1.561 -0.671", "H -3.442 -1.469 -0.002", "H -3.354 -0.929 -1.445", "H 1.785 0.214 -1.528", "H 0.393 0.748 -2.180", "H -0.186 2.790 -2.167", "H -1.002 1.815 -1.260"], "saddle 2": ["O 1.682 -0.900 1.432", "Si 0.961 0.553 1.567", "O 1.693 1.736 0.728", "O 1.014 0.935 3.154", "O -0.599 0.463 0.999", "B -1.747 -0.476 1.446", "O -2.946 0.294 1.596", "O -1.930 -1.537 0.474", "F -1.291 -1.067 2.661", "O 0.464 -0.371 -2.483", "O 2.587 1.220 -1.736", "O 0.424 -2.258 -0.555", "O -1.043 1.330 -1.211", "H 1.329 -1.498 0.726", "H 2.025 1.564 -0.197", "H 0.804 1.842 3.419", "H -2.799 1.084 2.134", "H -2.510 -1.259 -0.249", "H -1.990 1.236 -1.411", "H 0.273 -0.698 -3.375", "H 0.474 -1.163 -1.881", "H 1.878 0.657 -2.125", "H 2.613 2.015 -2.290", "H -0.496 -2.111 -0.196", "H 0.518 -3.211 -0.702", "H -0.845 0.937 -0.112", "H -0.544 0.686 -1.812"], "intermediate 2": ["O 1.670 -0.908 1.412", "Si 0.990 0.555 1.558", "O 1.697 1.735 0.708", "O 1.017 0.932 3.140", "O -0.602 0.471 1.004", "B -1.797 -0.498 1.465", "O -2.963 0.297 1.625", "O -1.964 -1.526 0.477", "F -1.293 -1.066 2.656", "O 0.534 -0.409 -2.511", "O 2.571 1.251 -1.744", "O 0.409 -2.275 -0.537", "O -1.052 1.402 -1.283", "H 1.305 -1.507 0.708", "H 2.026 1.573 -0.224", "H 0.841 1.846 3.408", "H -2.827 1.023 2.251", "H -2.563 -1.254 -0.233", "H -1.991 1.309 -1.509", "H 0.426 -0.765 -3.406", "H 0.514 -1.184 -1.894", "H 1.880 0.655 -2.125", "H 2.555 2.047 -2.297", "H -0.515 -2.126 -0.197", "H 0.510 -3.230 -0.660", "H -0.810 0.898 0.068", "H -0.567 0.755 -1.859"], "saddle 3": ["O 0.854 -0.435 -2.344", "Si 0.954 -1.434 -1.063", "O 2.177 -1.101 -0.044", "O 1.259 -2.951 -1.582", "O -0.489 -1.343 -0.247", "B -2.042 -0.282 -0.611", "O -1.686 0.967 -0.102", "O -2.252 -0.510 -1.965", "F -2.910 -0.977 0.204", "O 1.904 1.440 0.868", "O 0.477 2.080 -1.389", "O -0.384 1.041 2.292", "O -0.354 -1.682 2.340", "H -1.046 1.466 -0.658", "H 2.184 -0.191 0.349", "H 0.609 -3.395 -2.145", "H 1.092 2.071 -0.616", "H -1.728 0.065 -2.540", "H -0.461 -1.549 0.743", "H 1.158 1.389 1.518", "H 2.621 1.919 1.310", "H 0.724 0.527 -2.147", "H 0.620 2.919 -1.853", "H -0.762 1.664 2.931", "H -0.962 1.077 1.488", "H -0.397 -0.716 2.539", "H -1.159 -2.062 2.723"], "the products' complex": ["O 2.411 -0.925 -0.364", "Si 1.201 -1.829 -0.980", "O 1.852 -2.982 -1.946", "O 0.157 -0.872 -1.822", "O 0.380 -2.700 0.119", "B -2.720 0.360 -0.331", "O -1.999 1.509 -0.231", "O -2.406 -0.768 -0.999", "F -3.903 0.356 0.338", "O 1.851 1.521 0.649", "O 0.339 1.769 -1.576", "O -0.425 1.257 2.114", "O -0.938 -1.468 2.099", "H -1.182 1.575 -0.790", "H 2.403 -2.694 -2.689", "H 0.325 0.107 -1.864", "H 0.998 1.881 -0.847", "H -1.485 -0.806 -1.364", "H -0.102 -2.227 0.851", "H 1.110 1.494 1.306", "H 2.547 2.074 1.034", "H 2.226 -0.040 0.042", "H 0.517 2.454 -2.238", "H -0.628 1.769 2.912", "H -1.082 1.535 1.441", "H -0.709 -1.845 2.962", "H -0.737 -0.506 2.175"], "saddle 4": ["O 2.353 2.043 1.385", "Si 1.549 0.656 1.705", "O 1.403 0.545 3.331", "O 2.442 -0.557 1.098", "O 0.042 0.674 1.041", "B -1.329 -0.725 1.281", "O -2.436 0.036 1.609", "O -1.303 -1.373 0.058", "F -0.665 -1.389 2.295", "O 1.634 0.319 -2.561", "O -2.632 0.093 -1.846", "O 1.194 -1.838 -0.906", "O -0.373 1.681 -1.294", "H 2.033 2.870 1.775", "H 0.873 -0.186 3.681", "H 2.052 -1.095 0.359", "H -2.389 0.414 2.499", "H -1.838 -0.912 -0.630", "H -1.199 1.221 -1.561", "H 1.474 0.107 -3.493", "H 1.513 -0.531 -2.076", "H -3.517 0.410 -1.606", "H -2.727 -0.277 -2.738", "H 0.254 -1.776 -0.600", "H 1.361 -2.772 -1.101", "H -0.107 1.109 0.128", "H 0.338 1.251 -1.832"], "intermediate 3": ["O -2.019 0.462 -0.157", "Si -1.147 0.619 1.229", "O -2.292 0.875 2.377", "O -0.169 1.925 1.137", "O -0.341 -0.733 1.570", "B 0.693 -1.619 1.100", "O 0.628 -1.792 -0.422", "O 2.044 -1.177 1.376", "F 0.448 -2.915 1.633", "O 2.390 1.334 0.460", "O -1.829 -2.073 -1.227", "O 1.380 0.212 -1.820", "O -0.969 1.628 -2.364", "H -1.689 0.938 -0.960", "H -2.015 0.854 3.305", "H 0.786 1.792 0.912", "H 0.948 -0.985 -0.984", "H 2.191 -1.122 2.332", "H 2.415 0.421 0.854", "H 3.188 1.795 0.756", "H -0.309 -2.010 -0.745", "H -2.105 -1.206 -0.844", "H -2.352 -2.743 -0.760", "H 1.844 0.767 -1.152", "H 0.576 0.723 -2.065", "H -0.871 2.593 -2.340", "H -1.422 1.438 -3.202"]}, "run_times": ["search by a learned potential (OrbMol-v2) plus a model of solvation (27 atoms): 686 s on 32 vCPUs (AMD EPYC).", "convergence of saddles, with the descents to their ends, by B3LYP-D4 in C-PCM water, in PySCF, 6 runs (27 atoms): 470 to 759 s each on 8 vCPUs (AMD EPYC, Intel Xeon).", "relaxation of the lowest candidates by B3LYP-D4 in C-PCM water, in PySCF, 5 runs (27 atoms): 343 to 456 s each on 8 vCPUs (AMD EPYC).", "vibrations by B3LYP-D4 in C-PCM water, in PySCF, 10 runs (13 to 27 atoms): 165 to 1,460 s each on 16 vCPUs (AMD EPYC, Intel Xeon).", "def2-TZVPD single points in PySCF, in four functionals in SMD water, and in ωB97M-V also in C-PCM and a vacuum, 10 runs (27 atoms): 447 to 685 s each on 8 vCPUs (AMD EPYC, Intel Xeon).", "search by a learned potential (OrbMol-v2) plus a model of solvation, 2 runs (13 to 14 atoms): 172 to 386 s each on 16 vCPUs (AMD EPYC).", "relaxation of the lowest candidates by B3LYP-D4 in C-PCM water, in PySCF, 5 runs (2 to 14 atoms): 12 to 233 s each on 4 vCPUs (AMD EPYC).", "vibrations by B3LYP-D4 in C-PCM water, in PySCF, 4 runs (2 to 14 atoms): 7 to 233 s each on 4 vCPUs (AMD EPYC).", "search by a learned potential (OrbMol-v2) plus a model of solvation, 3 runs (2 to 9 atoms): 11 to 208 s each on 4 vCPUs (AMD EPYC).", "def2-TZVPD single points in PySCF, in four functionals in SMD water, and in ωB97M-V also in C-PCM and a vacuum, 5 runs (2 to 14 atoms): 11 to 251 s each on 4 vCPUs (AMD EPYC, Intel Xeon)."]}